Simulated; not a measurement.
{"formula": "Cu2ZrTeS2", "space_group": "C2/m", "property": "effective masses", "method": {"name": "r²SCAN without spin–orbit coupling or phonons, as the bare bands' conductivity masses, averaged over each edge's carriers at 300 K", "program": "The DFT code and BoltzTraP2 26.3.1"}, "notes": ["A carrier's mass is the harmonic mean over directions.", "The distance to the next band is the least at one k-point, among the states within 0.1 eV of the edge.", "Spin–orbit coupling on its heavy atoms can change the masses markedly.", "Coordinates of k are in the reciprocal axes of the conventional cell.", "The remaining notes are on the crystal's structure and ground state.", "r²SCAN puts Cu's and Ag's filled d levels too high, so such a compound's gap is typically 0.6 to 1.1 eV too narrow, and can close."], "caution": "Some of these results are doubtful; see the notes after them.", "structure": {"cell": {"a": 19.455, "b": 3.854, "c": 6.899, "beta": 100.72}, "sites": [["Cu", "4i", 0.0529, 0, 0.1505], ["Cu", "4i", 0.2957, 0, 0.5186], ["Zr", "4i", 0.3415, 0, 0.9539], ["Te", "4i", 0.0773, 0, 0.7901], ["S", "4i", 0.2454, 0, 0.2083], ["S", "4i", 0.405, 0, 0.6813]], "relaxed_in": "r²SCAN", "starting_structure": "a calculated one from the Open Quantum Materials Database"}, "values": {"electron_mass_mₑ": 0.43, "electron_masses_by_direction_mₑ": {"along b": 0.18, "at 28° from the normal to the ab plane": 1.0, "at 10° from [10−1]": 3.0}, "electron_density_of_states_mass_mₑ": 0.8, "effective_density_of_conduction_states_at_300_K_per_cm3": 1.8e+19, "conduction_bottom_at": "zone-boundary point k = (0, 0, 0.5)", "distance_to_the_next_conduction_band_eV": 0.49, "hole_mass_mₑ": 0.6, "hole_masses_by_direction_mₑ": {"along b": 0.24, "at 4° from a": 1.6, "at 4° from the normal to the ab plane": 9.8}, "hole_density_of_states_mass_mₑ": 1.4, "effective_density_of_valence_states_at_300_K_per_cm3": 4.1e+19, "valence_top_at": "Γ", "distance_to_the_next_valence_band_eV": 0.23}, "ground_state": {"method": "r²SCAN", "program": "dft", "energy_above_hull_meV_per_atom": 79, "magnetic_order": "none"}, "notes_on_the_results": {"notes": ["The gap of these bands, 0.27 eV, is well under HSE06's with spin–orbit coupling, 0.62, so a light band's mass is probably too light."], "on_the_method": {"known_error": "These bands' gap is far from HSE06's, which our tests don't cover, and a light band's mass can then be off by a factor of two or more."}}, "run_times": {"this_property": ["r²SCAN single point with band energies, 6 runs (12 atoms, 96 k-points): from 7 s (bands at 64 k-points) to 19 s (bands at 320 k-points) on 16 vCPUs, summing to 88 s.", "BoltzTraP2, band interpolation and Boltzmann transport (12 atoms, 6 bands, 614 irreducible k-points): 26 s on 4 vCPUs (AMD EPYC).", "Together these used 25 vCPU-minutes."]}}